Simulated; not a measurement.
{"formula": "Ag2BeSiSe4", "space_group": "I-4", "property": "point defect", "of": {"defect": "Al on Si's site"}, "method": {"name": "HSE06 supercell at one k-point, with the atoms held where r²SCAN left them after a search in PBEsol, and corrected for its size", "program": "VASP 6.6.1, with our DFT code for the band gap and the permittivities, and pydefect 0.10.1 for the correction", "known_error": "Only two deep acceptors' levels were checked, which were 0.06 and 0.13 eV deeper than measured."}, "notes": ["Charges from +1 to −1 were calculated, in a supercell of 48 atoms whose images lie 10.7 Å apart. There, at one mean-value k-point, away from Γ, VASP relaxed eight defect structures with PBEsol, and then, with r²SCAN, the best at each charge that the defect held. A relaxation stops, often at its first step in the second functional, once it is predicted to gain under 4 meV more in the first or 8 meV in the second, and that gain is counted. One that runs out of steps may have up to 50 meV left. The size correction (after Kumagai and Oba) uses a static permittivity of 8.9 to 9.6 by axis.", "Only the nearest neighbours are listed, so longer bonds may be left out.", "The remaining notes are on the crystal's structure and ground state.", "r²SCAN puts Cu's and Ag's filled d levels too high, so such a compound's gap is typically 0.6 to 1.1 eV too narrow, and can close."], "caution": "Some of these results are doubtful; see the notes after them.", "values": {"host_band_gap_eV": 2.44, "stable_charges": [0, -1], "transition_levels": [{"charges": "0/-1", "above_valence_band_eV": null, "below_conduction_band_eV": null}]}, "structure": {"cell": {"a": 5.907, "c": 10.243}, "sites": [["Ag", "2a", 0, 0, 0], ["Ag", "2c", 0, 0.5, 0.25], ["Be", "2b", 0, 0, 0.5], ["Si", "2d", 0, 0.5, 0.75], ["Se", "8g", 0.1946, 0.2484, 0.6219]], "relaxed_in": "r²SCAN", "starting_structure": "a calculated one from the Alexandria database"}, "ground_state": {"method": "r²SCAN", "program": "our DFT code", "energy_above_hull_meV_per_atom": 17, "magnetic_order": "none"}, "notes_on_the_results": {"notes": ["VASP then ran HSE06 on three of the defect's structures and on the perfect cell, with the atoms held. Those are the states that were stable in r²SCAN or might become so, and the hybrid hasn't tested any other charge. The valence-band top is the perfect cell's highest level, moved by r²SCAN's step from its k-point to the true top, and the gap of 2.4 eV is HSE06's by our DFT code.", "A carrier is widely spread in the hybrid. In so small a cell its exchange with itself and the size correction then make its level too deep, so that isn't settled. In our tests such acceptors came out 0.15 to 0.35 eV deeper than measured.", "As the Fermi level rises through the gap, the defect's charge goes from 0 to −1. (0/−1) isn't settled, and came out 0.33 eV above the valence-band top and 2.11 eV below the conduction-band bottom. No positive state was found to be stable in the gap (though the crossing (+1/0) lies only 0.07 eV inside the valence band).", "Counting from the valence-band top, the study from r²SCAN's energies, in the same gap, has (0/−1) at 0.18 eV.", "At a charge of −1, it has 4 Se at 2.37 Å, where Si had 4 Se at 2.29 Å. At a charge of 0, with one unpaired electron and 49% of the atoms' spin on five Se and two Ag, it has 4 Se at 2.38 Å, where Si had 4 Se at 2.29 Å.", "At a charge of 0 a carrier has a wide orbital, which in so small a cell gains up to 0.12 eV too much by exchange with itself, so it may be bound that much less.", "HSE06 often makes so wide a gap too narrow, by a few tenths of an eV or, in the widest, by over 2 eV, so levels may lie further from one edge or both than is given, and one just inside the true gap may be missed."]}, "run_times": {"this_property": ["Our DFT code, r²SCAN single point (8 atoms, 4×4×4 k-mesh): 11 s on 4 vCPUs (AMD EPYC).", "Our DFT code, HSE06 single point with band energies (8 atoms, 4×4×4 k-mesh, bands at 2 k-points): 35 s on 16 vCPUs (AMD EPYC).", "Our DFT code, r²SCAN single point with band energies (8 atoms, 5×5×5 k-mesh, bands at 4 k-points): 9 s on 4 vCPUs (AMD EPYC).", "Our DFT code, r²SCAN DFPT Γ-point phonons, permittivity and Born charges with their ground state (8 atoms, 5×5×5 k-mesh, further k-points of its own for the field's response): 58 s on 16 vCPUs (AMD EPYC).", "pydefect, finite-size charge corrections, 11 runs: 2 to 3 s each on 4 vCPUs (AMD EPYC), summing to 24 s.", "Its runs, timed or not, include those on the perfect crystal, and the semilocal search for the defect's structures."]}}